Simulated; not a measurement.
{"formula": "Ag3CuO2", "space_group": "R-3m", "property": "spin–orbit splittings at the band edges", "method": {"name": "r²SCAN with spin–orbit coupling", "program": "dft", "known_error": "In our tests on 11 semiconductors with no atom heavier than tellurium, r²SCAN's split-off energies were typically 5% under the measured ones (in Carrier and Wei, arXiv:cond-mat/0403409), while its gaps are usually too narrow, and its spin splittings have had only one test against measurement (Sakano et al., arXiv:1205.3005)."}, "notes": ["The bands, and so the gap, were made self-consistent with spin–orbit coupling, with no atom moved.", "The crystal has an inversion, which with time reversal keeps every level twofold, so no band's spins are split.", "The remaining notes are on the crystal's structure and ground state.", "r²SCAN binds monovalent Cu in oxides too weakly against divalent Cu and the metal, by about 0.1 eV for each Cu atom in our test against measurement. So it makes Cu₂O unstable against CuO and Cu, though the real one is stable.", "r²SCAN puts Cu's and Ag's filled d levels too high, so such a compound's gap is typically 0.8 to 1.5 eV too narrow, and can close."], "structure": {"cell": {"a": 6.984, "c": 7.057}, "sites": [["Ag", "9d", 0.5, 0, 0.5], ["Cu", "3b", 0, 0, 0.5], ["O", "6c", 0, 0, 0.2455]], "relaxed_in": "r²SCAN", "starting_structure": "a calculated one from the Open Quantum Materials Database"}, "values": {"r²SCAN_gap_without_the_coupling_eV": 0.33, "r²SCAN_gap_with_the_coupling_eV": 0.3, "valence_top_at": "Γ", "conduction_bottom_at": "Γ", "valence_spin_splitting_meV": 0, "valence_spin_splitting_coefficient_α_eV_Å": 0, "conduction_spin_splitting_meV": 0, "conduction_spin_splitting_coefficient_α_eV_Å": 0}, "ground_state": {"method": "r²SCAN", "program": "dft", "energy_above_hull_meV_per_atom": 84, "magnetic_order": "none"}, "notes_on_the_results": {"notes": ["Without the coupling, neither edge is a threefold level that lies clear of the other bands, so no split-off energy is given."]}, "run_times": {"this_property": ["r²SCAN+SOC single point with band energies (6 atoms, 175 k-points, with a search for the band edges over many further k-points): 9 s on 16 vCPUs (Intel Xeon)."]}}